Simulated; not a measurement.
{"step": "SiF2N(CH3)2* → N(CH3)2* + SiF2*", "face": "CsCl-type RuSi(110)", "about": "Part of a network of reactions for the thermal atomic layer deposition of RuSi on itself. The slab was cut from the crystal at rev-vdW-DF2's lattice (a = 2.931 Å), and is 6.3 Å thick, with its lowest 50% of atoms held and Ru and Si outermost. In rev-vdW-DF2 it had the lowest surface energy of 8 endings of 5 low-index faces that aren't polar, each in its smallest cell, at chemical potentials midway between those of the film's equilibria with its two neighbouring solids. In rev-vdW-DF2's tests of this slab with Cl, CO and an adatom, a finer k-mesh than the energies' moved an energy of adsorption by up to 0.03 eV (1.5%), a wider cell (where the site was the same) by 0.02 eV (1.1%), and more held layers by 0.04 eV (2.2%), where the percentages are of those energies' mean size. The film is taken to be this form of the crystal, though it may grow in another, or be amorphous.", "method": "Plane-wave PAW DFT in our DFT code. rev-vdW-DF2 made the structures and vibrations, from starts that learned potentials proposed, and r²SCAN+rVV10, optB88-vdW and RPBE are single points on those structures. optB88-vdW is close kin to rev-vdW-DF2, so their agreement shows little, and RPBE has no dispersion, so it binds large fragments too weakly. A star marks what is adsorbed. Each fragment is alone in its cell on a clean face, where a film that grows is crowded and rough. Energies are electronic, with no zero-point energy unless they say so. The slab is Ru32Si32, with its lowest 32 atoms held, in a cell of 0.97 nm² by 22.5 Å, with a dipole correction. Its k-mesh is 2×2 shifted for structures and 3×3 for energies, which are extrapolated from a Gaussian smearing of 0.2 eV. Each energy had a search for lower electronic states. rev-vdW-DF2's also tested for a magnet, and the other methods have spin only where it found one. Wavenumbers are with the slab held still, so by the reduced mass the stretch of a bond to one of its atoms is too low, by up to about half where that atom is much the lighter. Reactants and products are each at their lowest found, and apart, from runs that aren't among those timed here. Atoms count as bonded within 1.22 times the sum of their covalent radii plus 0.1 Å, and hollows of different stacking aren't told apart.", "search": "The learned potential PET-MAD began 18 scans and 40 guesses with the bonds half made, and refined the lowest, which it also tried at 24 other places. Another learned potential climbed from 32 copies of the lowest tops. DFT tried 4 of the lowest paths, and a lower one may exist. Moves between sites and conformers are taken to be faster than the step. One calculator jumped between all these structures, which is the likely cause of any warning on its trajectory's energy.", "known_errors": ["Against 15 barriers of small molecules on Ru, Rh, Ir and NiAl, derived from measurements (three are those of functionals that match molecular beams, one of them RPBE), the mean absolute error was 0.41 eV (46% of the mean size) in rev-vdW-DF2, 0.50 (55%) in r²SCAN+rVV10, 0.35 (39%) in optB88-vdW and 0.16 (18%) in RPBE. On average rev-vdW-DF2 put the 7 from the gas 0.56 eV (77%) too low, the 5 splittings on the surface 0.29 eV (31%) too low and the 3 recombinations 0.28 eV (22%) too high. In rev-vdW-DF2, 29 differences between them of over 0.2 eV (0.87 on average) were 58% off, and 86% had the right sign. So rev-vdW-DF2 missed our pass mark (0.2 eV and 25%, with differences under 50% off and 85% right in sign). RPBE met it. Trends between faces are barely tested. No measured case had a halogen, a precursor or a large ligand, or was on Mo or a silicide.", "A random 162 steps were searched again on PET-MAD alone, about three times as hard and from another seed. In rev-vdW-DF2 its top was over 0.1 eV lower (about 14% of a typical barrier) in 24, and that much higher in 11. Only 10 of the lower ones were converged saddles that lead to the products, and those were at most 0.5 eV lower.", "As a test of the program alone, VASP made r²SCAN+rVV10 single points on the same structures for 1099 steps of smaller fragments without spin. Its barriers differed from our DFT code's by a mean 0.004 eV (0.6% of their mean size), and by at most 0.03."], "outcome": "The top is a saddle that was converged on DFT's forces, with a negative curvature along its mode. DFT relaxations from its two sides gave the structures before and after it. Those could stop at 0.05 eV/Å, so either may be a shelf and no true minimum.", "top_above_the_reactants_eV": {"rev-vdW-DF2": 1.1, "r²SCAN+rVV10": 1.28, "optB88-vdW": 1.0, "RPBE": 0.95, "range": "0.33 eV, 30% of their mean size (0.28 eV without RPBE)"}, "reaction_energy_eV": {"rev-vdW-DF2": 0.87, "r²SCAN+rVV10": 1.0, "optB88-vdW": 0.87, "RPBE": 0.81, "range": "0.19 eV, 21% of their mean size (0.13 eV without RPBE)", "signs": "agree"}, "rates": {"about": "By transition-state theory, at kT/h over the highest in free energy of the top and the two sides, with no tunnelling, diffusion or count of equivalent paths. Where two fragments meet, a constant is per site, and is to be multiplied by both coverages. The adsorbate's atoms vibrate harmonically on a rigid slab, with imaginary modes and those under 50 cm⁻¹ raised to that, which understates the entropy of what is loosely bound.", "°C": [200, 300, 400], "forward": {"rev-vdW-DF2_zero_point_change_to_the_top_eV": -0.08, "rev-vdW-DF2_prefactor_over_the_top_at_300_°C_per_s": "3.8e+13", "log10_rate_constant_per_s": {"rev-vdW-DF2": [2.6, 4.6, 6.0], "r²SCAN+rVV10": [0.7, 3.0, 4.7], "optB88-vdW": [3.7, 5.5, 6.7], "RPBE": [4.1, 5.8, 7.1], "range": [3.4, 2.8, 2.4], "range_without_RPBE": [3.0, 2.5, 2.0]}}, "backward": {"rev-vdW-DF2_zero_point_change_to_the_top_eV": -0.01, "rev-vdW-DF2_prefactor_over_the_top_at_300_°C_per_s": "8.3e+12", "log10_rate_constant_per_s": {"rev-vdW-DF2": [10.5, 11.0, 11.3], "r²SCAN+rVV10": [10.1, 10.6, 11.0], "optB88-vdW": [11.7, 11.9, 12.1], "RPBE": [11.5, 11.8, 12.0], "range": [1.6, 1.3, 1.1], "range_without_RPBE": [1.6, 1.3, 1.1]}}}, "in_rev-vdW-DF2": {"apart": {"SiF2N(CH3)2*": "N to 1 Ru; Si to 1 Ru", "N(CH3)2*": "N to 1 Ru and 1 Si", "SiF2*": "Si to 2 Ru and 2 Si"}, "along_the_path": {"before": {"eV_against_the_top_on_the_structures_mesh": -1.03, "parting_N5–Si10_Å": 1.89, "bonded": "N to 1 Si; Si to 1 Ru and 1 Si"}, "top": {"eV_against_the_top_on_the_structures_mesh": 0.0, "parting_N5–Si10_Å": 2.71, "bonded": "N to 1 Si; Si to 2 Ru and 1 Si"}, "after": {"eV_against_the_top_on_the_structures_mesh": -0.31, "parting_N5–Si10_Å": 3.85, "bonded": "N to 1 Si; Si to 2 Ru and 2 Si"}}, "at_the_top": {"bonds_to_the_slab_Å": {"N5–Si(s)": [1.81], "Si10–Ru(s)": [2.32, 2.75], "Si10–Si(s)": [2.85]}, "own_bonds_Å": {"C1–N5": 1.47, "N5–C6": 1.47, "Si10–F11": 1.61, "Si10–F12": 1.62}, "bader_charge_e": -0.45, "bader_charges_e": {"C1": 0.32, "N5": -1.36, "C6": 0.32, "Si10": 1.92, "F11": -0.86, "F12": -0.86}, "work_function_eV": {"clean": 5.14, "with_it": 4.88}, "d_band_centre_of_the_bonded_atoms_when_clean_eV": -1.33, "largest_move_of_a_slab_atom_Å": 0.71, "wavenumbers_cm-1": "188i 60 65 77 118 128 154 164 200 214 243 275 279 323 375 514 805 831 906 1026 1068 1116 1129 1215 1383 1405 1407 1423 1431 1450 2880 2886 2937 2959 2970 2993", "structure_Å": "C1 0.00 0.00 3.17; H2 -0.53 -0.17 4.12; H3 0.96 0.50 3.38; H4 -0.61 0.68 2.55; N5 0.20 -1.28 2.48; C6 0.96 -2.23 3.30; H7 1.97 -1.85 3.52; H8 1.05 -3.19 2.78; H9 0.43 -2.39 4.25; Si10 -2.31 -2.16 1.95; F11 -3.04 -1.32 3.10; F12 -1.76 -3.42 2.81; Si(s) 0.51 -1.24 0.70; Si(s) -1.00 -3.59 -0.15; Ru(s) -1.89 -1.19 -0.12; Ru(s) -3.61 -3.49 -0.07"}}, "run_times": ["a search for a fragment's poses with the learned potential PET-MAD (76 atoms): 367 s on 16 vCPUs (AMD EPYC).", "a search for a step's saddles with the learned potential PET-MAD (76 atoms): 700 s on 16 vCPUs (AMD EPYC).", "rev-vdW-DF2 search for a saddle and its ends in our DFT code, with the learned potential PET-MAD choosing the steps, 2 runs (76 atoms): 264 to 739 s each on 16 vCPUs (AMD EPYC).", "rev-vdW-DF2 relaxation of a slab in our DFT code (64 atoms): 22 s on 16 vCPUs (AMD EPYC).", "rev-vdW-DF2 single point on a slab in our DFT code, with a search for lower electronic states, 3 runs (64 to 76 atoms): 13 to 813 s each on 16 vCPUs (AMD EPYC, Intel Xeon).", "r²SCAN+rVV10 single point on a slab in our DFT code, with a search for lower electronic states, 2 runs (64 to 76 atoms): 57 to 83 s each on 16 vCPUs (AMD EPYC).", "optB88-vdW single point on a slab in our DFT code, with a search for lower electronic states, 2 runs (64 to 76 atoms): 25 to 97 s each on 16 vCPUs (AMD EPYC, Intel Xeon).", "RPBE single point on a slab in our DFT code, with a search for lower electronic states, 2 runs (64 to 76 atoms): 15 to 32 s each on 16 vCPUs (AMD EPYC).", "searches for saddles and their ends with a learned potential, and not DFT (76 atoms): 13 s on one shared H100.", "rev-vdW-DF2 force constants of an adsorbate by finite differences in our DFT code, 2 runs (76 atoms): 328 to 903 s each on 16 vCPUs (AMD EPYC, Intel Xeon)."]}